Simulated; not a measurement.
{"formula": "ZrFeGa5", "space_group": "P4/mmm", "property": "magnetic moments under pressure", "method": {"name": "r²SCAN, from cells of slightly less and more volume with the shape and atoms relaxed, at 0 K", "program": "dft", "known_error": "In our tests of r²SCAN on three strongly magnetic metals, the net moment's fall with pressure was within 12% of the measured one in two of them, but three times too small in YFe₂, and in 29 crystals whose d ln m/d ln V was 1 or more, another meta-GGA found no magnetic order in half, and typically differed by a factor of two in the rest."}, "notes": ["The remaining notes are on the crystal's structure and ground state.", "r²SCAN puts the magnetic metals Cr, Fe and Co too low in energy beside many of their compounds, so one that has been made can seem unstable, most of all where that element is among its competing phases.", "r²SCAN can give a metal moments that are too large, or that the real one lacks, and can choose the wrong order."], "structure": {"cell": {"a": 4.096, "c": 6.735}, "sites": [["Zr", "1a", 0, 0, 0], ["Fe", "1b", 0, 0, 0.5], ["Ga", "1c", 0.5, 0.5, 0], ["Ga", "4i", 0, 0.5, 0.3052]], "relaxed_in": "r²SCAN", "starting_structure": "a calculated one from the Alexandria database"}, "values": {"log_moment_slope_with_log_volume": 2.6, "hydrostatic_bulk_modulus_GPa": 105}, "ground_state": {"method": "r²SCAN", "program": "dft", "energy_above_hull_meV_per_atom": 5, "magnetic_order": "antiferromagnetic"}, "notes_on_the_results": {"notes": ["With 2% less and more volume (steps of 0.02 in ln V), and the shape and atoms relaxed, in the same magnetic order, the pressure changes by +2.20 and −2.00 GPa, which is a bulk modulus of 105 GPa. Each 1% of volume changes a by 0.35% and c by 0.31%.", "The integral of the spin density's size, which is 0.34 μB per atom, changes by −5.35% when squeezed and by +5.04% when stretched, so d ln m/d ln V is 2.60."]}, "run_times": {"this_property": ["r²SCAN relaxation in a fixed cell, 5 runs (14 atoms, 392 k-points, spin-polarised): from 27 s (2 steps) to 44 s (3 steps) on 16 vCPUs (AMD EPYC), summing to 2.7 min."]}}